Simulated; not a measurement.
{"formula": "C4H4N2O2", "space_group": "Pbca", "property": "band gap", "method": {"name": "HSE06, without phonons or spin–orbit coupling, but for the values that name the coupling", "program": "dft", "known_error": "In our tests on crystals of molecules or rare-gas atoms, HSE06's gap was 2 to 4.6 eV narrower than our G₀W₀'s and 3.8 narrower than one measured band gap, though 0.3 above one edge of absorption."}, "values": {"band_gap_eV": 6.25, "gap_type": "direct", "valence_top_at": "Γ", "conduction_bottom_at": "Γ", "least_direct_gap_eV": 6.25, "band_gap_with_spin_orbit_eV": 6.25}, "structure": {"cell": {"a": 6.164, "b": 10.707, "c": 6.981}, "sites": [["C", "8c", 0.0984, 0.0119, 0.0671], ["C", "8c", 0.2017, 0.6089, 0.6082], ["H", "8c", 0.0935, 0.1531, 0.2352], ["H", "8c", 0.2186, 0.0681, 0.9901], ["O", "8c", 0.0317, 0.0687, 0.2373], ["N", "8c", 0.2207, 0.2034, 0.6464]], "relaxed_in": "r²SCAN+rVV10", "starting_structure": "a measured one from the Crystallography Open Database"}, "ground_state": {"method": "r²SCAN+rVV10", "program": "dft", "energy_above_hull_meV_per_atom": 373, "band_gap_eV": 4.87, "magnetic_order": "none"}, "notes_on_the_results": {"notes": ["Spin–orbit coupling doesn't change the gap in r²SCAN on this structure, and so is taken not to change HSE06's.", "The remaining notes are on the crystal's structure and ground state.", "Its volume ends 6% smaller than in the measured structure from which it began. The calculation leaves out thermal and zero-point expansion.", "Another structure of this formula, a measured one (COD 2233232) in space group Pna2_1, made of separate C₄H₄O₂N₂ molecules whose atoms are bonded differently, lies 225 meV per atom below the crystal."]}, "run_times": {"this_property": ["HSE06 single point with band energies (48 atoms, 18 k-points, bands at 6 k-points): 53 s on 16 vCPUs (Intel Xeon).", "r²SCAN single point (48 atoms, 24 k-points): 30 s on 4 vCPUs (Intel Xeon).", "r²SCAN single point (48 atoms, 90 k-points): 11 s on 16 vCPUs (Intel Xeon).", "r²SCAN single point with band energies, 2 runs (48 atoms, 24 k-points): 3 s (bands at 4 k-points) and 19 s (bands at 57 k-points) on 16 vCPUs.", "r²SCAN+SOC single point with band energies (48 atoms, 24 k-points, with a search for the band edges over many further k-points): 23 s on 16 vCPUs (Intel Xeon).", "Together these used 31 vCPU-minutes.", "Of these, the runs added for a study of the band edges with spin–orbit coupling (methods run: r²SCAN, r²SCAN+SOC) used 17 vCPU-minutes.", "A calculation may also rest on runs that weren't added for it."]}}